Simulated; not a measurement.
{"formula": "ZrRh3Ga2", "space_group": "P-3m1", "property": "optical response and colour of a metal", "method": {"name": "r²SCAN", "program": "dft", "known_error": "In our tests on 21 metals, its reflectance near 633 nm missed the measured one by 4 percentage points in the median, but by 19 to 28 in copper, TiN and AuAl₂, and in an earlier test by 38 in VN."}, "notes": ["The spectrum is that of independent particles, without local fields or spin–orbit coupling. The free electrons' damping isn't calculated, but taken as 0.1 eV. The transitions between bands are smeared by 0.1 eV, and their lifetimes, which would smooth peaks and dips, are left out.", "A reflectance is a flat surface's at normal incidence, and the colour is that of its mirror reflection in daylight. They and ε are means over polarisations. The film is free-standing and has that mean ε, and the sunlight is AM1.5G. The sphere is far smaller than the wavelength, and a value for a range is a mean over photon energy. The dip is the lowest clear local minimum from 390 to 750 nm, and its place is only rough.", "The lowest plasmon is taken as the first energy at which ε₁ rises through zero with an ε₂ under 2, or under 5 if that zero is sharp. The strongest peak of energy loss can lie far higher. Over 8 eV ε₁ often grazes zero, so the plasmon can be many eV wide, and another zero could have counted. Its energy hasn't been tested against measurement."], "structure": {"cell": {"a": 4.375, "c": 10.782}, "sites": [["Zr", "2d", "1/3", "2/3", 0.1736], ["Rh", "2c", 0, 0, 0.268], ["Rh", "2d", "1/3", "2/3", 0.425], ["Rh", "2d", "1/3", "2/3", 0.9188], ["Ga", "1a", 0, 0, 0], ["Ga", "1b", 0, 0, 0.5], ["Ga", "2d", "1/3", "2/3", 0.6658]], "relaxed_in": "r²SCAN", "starting_structure": "a calculated one from the Alexandria database"}, "values": {"unscreened_plasma_energy_of_free_electrons_eV": 3.29, "least_unscreened_plasma_energy_over_polarisations_eV": 2.6, "polarisation_of_plasmon_and_onset": "across c", "lowest_plasmon_eV": 15.3, "interband_onset_eV": null, "reflectance_percent": {"450 nm": 42, "550 nm": 45, "633 nm": 47, "650 nm": 47}, "permittivity_at_633_nm": {"ε1": 7.7, "ε2": 18}, "dip_in_reflectance": {"wavelength_nm": 490, "reflectance_percent": 41}, "interband_ε2": {"0.5 eV": 35, "0.75 eV": 29, "1 eV": 18, "1.25 eV": 19, "1.5 eV": 21, "2 eV": 18, "3 eV": 16, "5 eV": 13}, "colour_CIELAB": {"L*": 73, "a*": 3, "b*": 3, "C*": 4}, "sunlight_absorbed_by_an_opaque_piece_percent": 51, "daylight_through_a_10_nm_film_percent": 28, "width_of_hyperbolic_range_eV": 0.0, "absorption_of_a_small_sphere_in_water_um2_per_um3": {"400 to 700 nm": 11, "700 to 1350 nm": 5.5}, "mean_interband_ε2_from_800_to_2500_nm": 23}, "ground_state": {"method": "r²SCAN", "program": "dft", "energy_above_hull_meV_per_atom": 31, "magnetic_order": "none"}, "notes_on_the_results": {"notes": ["The free electrons' plasma energy is 3.29 eV (3.6 across c and 2.6 along c). The plasmon is given for light polarised across c, where the crystal conducts best. That polarisation's ε₁ first rises through zero at 0.99 eV, but with an ε₂ of 18 that is too damped to count as a plasmon. The lowest zero that is sharp, or has little loss, is the plasmon at 15.30 eV.", "Up to 8 eV, the mean ε₂ of the transitions between bands has local peaks of 22 at 1.4 eV and 18 at 3.3 eV. For light polarised across c, the ε₂ of the transitions between bands is already over 1 at 0.3 eV, the lowest energy that is looked at, so no onset is given. A clear window, in which it stays under 1 just above the plasmon, is looked for only where the plasmon lies under 5 eV.", "At 633 nm, depending on the polarisation, it reflects 49% across c and 43% along c, a contrast of 6 points.", "Between 0.5 and 5 eV, a small sphere of it in water absorbs with its most prominent peak at 1.04 eV, where its cross-section for each volume is 5.5 μm² per μm³ and ε is 2.7 + 16i for the polarisation that absorbs most. By 5 eV that cross-section has risen further, to 41. The sphere's plasmon needs ε₁ near −3.5 and a small ε₂.", "From 4.27 eV to 4.80 eV, ε₁ is negative for one polarisation and positive for another, and that is the widest of several such stretches. But to count as hyperbolic it has to be larger in size than ε₂ in both, and no such range is 0.05 eV wide. Within that stretch it comes nearest at 4.64 eV, where ε is −0.65 + 13i across c and 0.67 + 14i along c."]}, "run_times": {"this_property": ["r²SCAN single point with independent-particle optics (12 atoms, 400 k-points, 185 bands, k·p interpolation between the k-points): 2.9 min on 4 vCPUs (AMD EPYC)."]}}